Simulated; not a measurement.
{"formula": "CaLaCoO4", "space_group": "I4mm", "property": "band gap", "method": {"name": "HSE06, without phonons or spin–orbit coupling, but for the values that name the coupling", "program": "dft", "known_error": "In our tests on eight compounds of Cr, Fe, Co or Ni without moments, HSE06's gap was always wider than the measured one, by 0.5 to 2.3 eV, about as much as it lay above plain r²SCAN's."}, "notes": ["If this gap lies between the filled and the empty d levels of Co, HSE06 may overstate it, since in pyrite it sets such levels over 1 eV farther apart than GW does (Zhang and Jiang, 2021, Front. Chem. 9, 747972).", "Coordinates of k are in the reciprocal axes of the conventional cell."], "structure": {"cell": {"a": 3.758, "c": 12.005}, "sites": [["Ca", "2a", 0, 0, 0], ["La", "2a", 0, 0, 0.2791], ["Co", "2a", 0, 0, 0.6307], ["O", "2a", 0, 0, 0.4728], ["O", "2a", 0, 0, 0.8031], ["O", "4b", 0, 0.5, 0.1372]], "relaxed_in": "r²SCAN+U (U = 2.3 eV on Co)", "starting_structure": "a calculated one from the Alexandria database"}, "values": {"band_gap_eV": 2.76, "gap_type": "indirect", "valence_top_at": "zone-boundary point k = (0.5, 0.5, 0)", "conduction_bottom_at": "zone-boundary point k = (0, 0, 1)", "least_direct_gap_eV": 3.09, "least_direct_gap_at": "zone-boundary point k = (0, 0, 1)", "band_gap_with_spin_orbit_eV": 2.75}, "ground_state": {"method": "r²SCAN+U", "program": "dft", "energy_above_hull_meV_per_atom": 27, "band_gap_eV": 1.48, "magnetic_order": "none"}, "notes_on_the_results": {"notes": ["The gap with spin–orbit coupling is HSE06's, less the 0.01 eV that the coupling takes from the gap in r²SCAN on this structure."]}, "run_times": {"this_property": ["HSE06 single point with band energies (7 atoms, 243 k-points, bands at 8 k-points): 17 s on 16 vCPUs (AMD EPYC).", "r²SCAN single point, 2 runs (7 atoms): 6 s (100 k-points) and 8 s (512 k-points) on 4 vCPUs (AMD EPYC).", "r²SCAN single point with band energies, 2 runs (7 atoms, 256 k-points): 8 s (bands at 15 k-points) and 14 s (bands at 128 k-points) on 4 vCPUs (AMD EPYC).", "r²SCAN+SOC single point with band energies (7 atoms, 200 k-points, with a search for the band edges over many further k-points): 10 s on 16 vCPUs (AMD EPYC).", "Together these used 9.6 vCPU-minutes.", "Of these, the runs added for a hybrid functional (methods run: HSE06) used 4.5 vCPU-minutes.", "Of these, the runs added for a study of the band edges with spin–orbit coupling (methods run: r²SCAN, r²SCAN+SOC) used 5.1 vCPU-minutes.", "A calculation may also rest on runs that weren't added for it."]}}